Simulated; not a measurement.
{"material": "P6₃/mmc Sm(0001) on Cmcm TiSi₂(010)", "family": "joints between two conductors", "design": {"substrate": "TiSi2 Cmcm", "film": "Sm", "fit": 1}, "method": "One abrupt interface between two stoichiometric slabs in vacuum, at 0 K, with the film strained to the substrate. Indices are on the axes of each space group's standard setting. Each crystal was relaxed beforehand in r²SCAN+rVV10 in VASP. The learned potential PET-MAD ranked its faces and endings, and with D3 chose the arrangement, and but for magnetic metals and some other magnets set the film's thinning and inner displacements and each slab's far face, which DFT holds as they are. r²SCAN+rVV10 in our DFT code (PAW, 480 eV, dipole correction) relaxed up to 6 Å on each side of the interface, and the same atoms of each slab alone, for up to three pairs of endings. The values are those of the pair with the highest work of separation less the cost of its two cuts, which is the potential's less what the bare slabs gain in DFT.", "check_against_measurements": {"summary": "The works were compared with published values for 30 pairs. The 6 pairs of solid elements, whose values rest on estimated surface energies, were 0.27 J/m² off (root mean square), but the 24 of a metal on a carbide, nitride or boride, mostly measured as liquid drops and then raised by 28% (the median by which the solid metals' calculated surface energies exceed their liquids' measured surface tensions), were 1.3 J/m² too high on average, and their differences hardly beat predicting none (1.15 against 1.26 J/m²). The work functions of 41 faces, nearly all of elements, were 0.31 eV off, and 0.11 eV too low on average. Works between other compounds, and the distance, are unchecked. About a fifth of the library was added after this comparison: most of its magnets, ordered alloys and semimetals, every crystal of over 24 atoms, and those with Pr, Nd or a noble gas.", "properties": {"work of separation": {"bar": "missed, with an error in a change of 1.18 J/m², against a bar of 0.45 and 1.44 for predicting no change", "least_change_taken_as_resolved": "1.45 J/m²"}, "contact potential": {"bar": "missed, with an error in a change of 0.41 eV, against a bar of 0.30 and 0.82 for predicting no change", "least_change_taken_as_resolved": "0.45 eV"}}}, "known_limit": "Where our DFT code holds a lanthanide's 4f shell in the core, it uses pslibrary's PAW files with an added f projector. That projector was set by agreement with VASP, so a repeat in VASP isn't wholly independent.", "warnings": ["The 4f electrons of Sm are held in the core, as for a trivalent atom, by pslibrary's PAW files with an added f projector that was set by agreement with VASP.", "Nothing tests how far the two crystals would react in time, or whether this interface could be grown. Other faces, endings or oxygen contents can give very different values."], "substrate": {"formula": "TiSi2", "space_group": "Cmcm", "lattice_lengths_A": [3.522, 13.501, 3.563], "face": "(010)", "cells_in_the_ending": 1, "outer_planes_before_relaxing": "Si₂, Ti at 2.0 Å, Si at 2.6 Å", "on_the_relaxed_bare_face": "each element's outermost atom lies at a depth of 0.0 Å for Si and 2.1 Å for Ti", "bare_work_function_eV": 5.29}, "film": {"formula": "Sm", "space_group": "P6_3/mmc", "lattice_lengths_A": [3.631, 3.631, 11.685], "face": "(0001)", "cells_in_the_ending": 1, "outer_planes_before_relaxing": "Sm, Sm at 2.9 Å", "note": "The lattice lengths are the unstrained crystal's, and the bare levels the strained film's.", "bare_work_function_eV": 3.36}, "fit": "12 cells of Sm(0001) on 11 of TiSi₂(010), with [1-210] along [30-1], in 138.1 Å² and 180 atoms; the film is strained by +3.1% and −2.3% in the plane and −0.2% along its normal", "values": {"work_of_separation_J_per_m2": 3.35, "shortest_distance_across_A": 2.75, "contact_potential_eV": -1.93}, "standard_errors": {}, "definitions": {"work_of_separation_J_per_m2": "The energy to part the interface into two relaxed slabs, with the film still strained.", "shortest_distance_across_A": "The shortest distance between an atom of the substrate and one of the film.", "contact_potential_eV": "The film's work function less the substrate's, on the bare faces that join."}, "search": ["the learned potential PET-MAD, with D3's dispersion, relaxed 30 placings of 3 pairs of endings, and has a work of separation of 3.29 J/m² for this one", "TiSi₂ ends, before relaxing and in one cell of its face, in Si₂, Ti at 2.0 Å, Si at 2.6 Å", "Sm ends, before relaxing and in one cell of its face, in Sm, Sm at 2.9 Å", "the potential has no spin, and was given Y in place of Sm"], "other_endings": ["in the same DFT with TiSi₂ ending in Si, Ti at 0.6 Å, Si₂ at 2.6 Å, which ranks 0.53 J/m² behind: contact potential −0.88 eV and work of separation 2.71 J/m², with a bare work function of 4.24 eV for TiSi₂ and Sm–Si nearest across (its joined cell's furthest atom, of Si, moved 0.57 Å)", "in the same DFT with TiSi₂ ending in Ti, Si at 0.6 Å, Si at 2.2 Å, Ti at 2.8 Å, which ranks 0.71 J/m² behind: contact potential −0.52 eV and work of separation 2.66 J/m², with a bare work function of 3.88 eV for TiSi₂ and Sm–Ti nearest across (its joined cell's furthest atom, of Sm, moved 1.03 Å)"], "bonding": "shortest distance across 2.75 Å (Sm–Si, the film's atom first); contacts within 1.17 times their covalent radii and 0.7 Å of both atoms' shortest: Sm–Si 31.1 per nm² at 2.75–3.39 Å", "structure": {"cell_A": [[-10.567, -3.563, 0.0], [7.045, -10.69, 0.0], [0.0, 0.0, 35.84]], "symbols": "Ti Si Si Ti Si Si Ti Si Si Ti Si Si Ti Si Si Ti Si Si Ti Si Si Ti Si Si Ti Si Si Ti Si Si Ti Si Si Ti Si Si Ti Si Si Ti Si Si Ti Si Si Ti Si Si Ti Si Si Ti Si Si Ti Si Si Ti Si Si Ti Si Si Ti Si Si Ti Si Si Ti Si Si Ti Si Si Ti Si Si Ti Si Si Ti Si Si Ti Si Si Ti Si Si Ti Si Si Ti Si Si Ti Si Si Ti Si Si Ti Si Si Ti Si Si Ti Si Si Ti Si Si Ti Si Si Ti Si Si Ti Si Si Ti Si Si Ti Si Si Ti Si Si Sm Sm Sm Sm Sm Sm Sm Sm Sm Sm Sm Sm Sm Sm Sm Sm Sm Sm Sm Sm Sm Sm Sm Sm Sm Sm Sm Sm Sm Sm Sm Sm Sm Sm Sm Sm Sm Sm Sm Sm Sm Sm Sm Sm Sm Sm Sm Sm", "substrate_atoms": 132, "positions_from_the_learned_potential_A": [[-7.05, -6.24, 6.75], [-5.29, -4.45, 6.93], [-5.28, -6.24, 8.66], [-7.04, -4.46, 9.32], [-7.04, -6.24, 11.28], [-5.28, -4.45, 11.29], [-5.28, -6.24, 13.27], [-7.04, -4.45, 13.85], [-3.5, -6.23, 15.47], [-5.28, -4.45, 16.04], [-5.37, -6.23, 18.03], [-7.08, -4.48, 18.05], [-7.05, -2.67, 6.75], [1.76, -11.58, 6.93], [-5.28, -2.67, 8.66], [0.0, -11.58, 9.32], [-7.04, -2.67, 11.28], [1.76, -11.58, 11.29], [-5.28, -2.67, 13.27], [-0.0, -11.58, 13.88], [-3.53, -2.68, 15.46], [1.78, -11.59, 16.04], [-5.28, -2.68, 18.07], [0.02, -11.66, 18.13], [-3.53, -9.8, 6.75], [-1.76, -8.02, 6.93], [-1.76, -9.8, 8.66], [-3.52, -8.02, 9.32], [-3.52, -9.8, 11.28], [-1.76, -8.02, 11.29], [-1.76, -9.8, 13.27], [-3.51, -8.01, 13.86], [-0.02, -9.81, 15.48], [-1.75, -8.02, 16.24], [-1.7, -9.89, 18.22], [-3.64, -7.98, 18.21], [-3.53, -6.24, 6.75], [-1.76, -4.45, 6.93], [-1.76, -6.24, 8.66], [-3.52, -4.46, 9.32], [-3.52, -6.24, 11.28], [-1.76, -4.45, 11.29], [-1.76, -6.24, 13.27], [-3.52, -4.46, 13.87], [-0.02, -6.25, 15.44], [-1.77, -4.47, 16.09], [-1.81, -6.16, 18.21], [-3.52, -4.38, 18.13], [-3.53, -2.67, 6.75], [-1.76, -0.89, 6.93], [-1.76, -2.67, 8.66], [3.52, -11.58, 9.32], [-3.52, -2.67, 11.28], [-1.76, -0.89, 11.29], [-1.76, -2.67, 13.27], [3.52, -11.59, 13.86], [-0.01, -2.67, 15.4], [-1.78, -0.9, 15.97], [-1.7, -2.61, 18.17], [3.57, -11.55, 18.05], [-0.0, -9.8, 6.75], [1.76, -8.02, 6.93], [1.76, -9.8, 8.66], [0.0, -8.02, 9.32], [-0.0, -9.8, 11.28], [1.76, -8.02, 11.29], [1.76, -9.8, 13.27], [-0.02, -8.03, 13.87], [3.53, -9.8, 15.43], [1.76, -8.07, 16.01], [1.87, -9.8, 18.05], [0.13, -8.06, 18.22], [-0.0, -6.24, 6.75], [1.76, -4.45, 6.93], [1.76, -6.24, 8.66], [0.0, -4.46, 9.32], [0.0, -6.24, 11.28], [1.76, -4.45, 11.29], [1.76, -6.24, 13.27], [-0.01, -4.47, 13.85], [3.52, -6.24, 15.39], [1.75, -4.44, 15.98], [1.78, -6.25, 17.76], [0.09, -4.48, 17.96], [-0.0, -2.67, 6.75], [-8.81, -4.45, 6.93], [1.76, -2.67, 8.66], [0.0, -0.89, 9.32], [0.0, -2.67, 11.28], [-8.81, -4.45, 11.29], [1.76, -2.67, 13.27], [0.0, -0.89, 13.81], [-7.04, -6.23, 15.43], [-8.78, -4.44, 15.97], [1.72, -2.64, 17.97], [0.0, -0.89, 17.73], [-3.53, -13.36, 6.75], [-1.76, -11.58, 6.93], [-1.76, -13.36, 8.66], [-3.52, -11.58, 9.32], [-3.52, -13.36, 11.28], [-1.76, -11.58, 11.29], [-1.76, -13.36, 13.27], [-3.51, -11.57, 13.84], [-7.03, -2.67, 15.46], [-1.75, -11.57, 16.1], [-1.81, -13.43, 18.16], [-3.62, -11.55, 17.98], [3.52, -9.8, 6.75], [5.28, -8.02, 6.93], [5.28, -9.8, 8.66], [3.52, -8.02, 9.32], [3.52, -9.8, 11.28], [5.28, -8.02, 11.29], [5.28, -9.8, 13.27], [3.52, -8.03, 13.83], [-3.5, -13.37, 15.39], [-5.26, -11.59, 15.97], [5.33, -9.82, 17.94], [3.57, -7.95, 18.08], [3.52, -6.24, 6.75], [-5.29, -8.02, 6.93], [-5.28, -9.8, 8.66], [-7.04, -8.02, 9.32], [3.52, -6.24, 11.28], [-5.28, -8.02, 11.29], [-5.28, -9.8, 13.27], [-7.04, -8.01, 13.83], [-3.5, -9.79, 15.43], [-5.27, -7.97, 16.0], [-5.29, -9.78, 17.74], [-7.07, -8.08, 18.07], [-2.91, -4.09, 29.09], [-0.83, -4.41, 26.32], [-2.21, -5.93, 23.46], [-0.92, -4.45, 20.59], [1.49, -12.4, 29.09], [-3.47, -2.04, 26.32], [-4.97, -3.69, 23.4], [-3.57, -2.36, 20.49], [-1.15, -10.02, 29.09], [0.93, -10.35, 26.32], [-0.56, -11.87, 23.46], [0.58, -10.2, 20.57], [-3.79, -7.65, 29.09], [-1.71, -7.98, 26.32], [-3.15, -9.51, 23.38], [-1.76, -8.03, 20.47], [-6.43, -5.27, 29.09], [-4.35, -5.6, 26.32], [-5.76, -7.21, 23.41], [-4.1, -5.88, 20.57], [-2.03, -13.59, 29.09], [-7.0, -3.22, 26.32], [-8.47, -4.7, 23.37], [-6.99, -3.0, 20.49], [-4.67, -11.21, 29.09], [-2.59, -11.54, 26.32], [-4.13, -13.1, 23.36], [-2.59, -11.66, 20.59], [3.25, -5.27, 29.09], [-5.23, -9.16, 26.32], [3.86, -7.21, 23.36], [-5.29, -9.37, 20.48], [0.61, -2.9, 29.09], [-7.88, -6.79, 26.32], [1.32, -4.66, 23.34], [-7.46, -6.5, 20.44], [5.01, -11.21, 29.09], [0.05, -0.85, 26.32], [-1.45, -2.37, 23.39], [0.04, -0.97, 20.46], [2.37, -8.84, 29.09], [4.45, -9.16, 26.32], [2.88, -10.8, 23.4], [4.01, -9.55, 20.44], [-0.27, -6.46, 29.09], [1.81, -6.79, 26.32], [0.39, -8.24, 23.42], [1.81, -6.73, 20.48]], "relaxed_positions_A": [[-7.05, -6.24, 6.75], [-5.29, -4.45, 6.93], [-5.28, -6.24, 8.66], [-7.04, -4.46, 9.32], [-7.04, -6.24, 11.28], [-5.28, -4.45, 11.29], [-5.28, -6.24, 13.27], [-7.04, -4.45, 13.85], [-3.51, -6.23, 15.48], [-5.29, -4.45, 16.02], [-5.36, -6.25, 18.04], [-7.08, -4.48, 18.07], [-7.05, -2.67, 6.75], [1.76, -11.58, 6.93], [-5.28, -2.67, 8.66], [0.0, -11.58, 9.32], [-7.04, -2.67, 11.28], [1.76, -11.58, 11.29], [-5.28, -2.67, 13.27], [0.0, -11.58, 13.87], [-3.53, -2.67, 15.47], [1.77, -11.59, 16.02], [-5.28, -2.67, 18.09], [0.0, -11.63, 18.12], [-3.53, -9.8, 6.75], [-1.76, -8.02, 6.93], [-1.76, -9.8, 8.66], [-3.52, -8.02, 9.32], [-3.52, -9.8, 11.28], [-1.76, -8.02, 11.29], [-1.76, -9.8, 13.27], [-3.51, -8.01, 13.86], [-0.01, -9.81, 15.48], [-1.76, -8.02, 16.18], [-1.73, -9.87, 18.23], [-3.62, -7.99, 18.23], [-3.53, -6.24, 6.75], [-1.76, -4.45, 6.93], [-1.76, -6.24, 8.66], [-3.52, -4.46, 9.32], [-3.52, -6.24, 11.28], [-1.76, -4.45, 11.29], [-1.76, -6.24, 13.27], [-3.52, -4.45, 13.87], [-0.01, -6.25, 15.45], [-1.76, -4.46, 16.08], [-1.8, -6.17, 18.24], [-3.52, -4.4, 18.14], [-3.53, -2.67, 6.75], [-1.76, -0.89, 6.93], [-1.76, -2.67, 8.66], [3.52, -11.58, 9.32], [-3.52, -2.67, 11.28], [-1.76, -0.89, 11.29], [-1.76, -2.67, 13.27], [3.52, -11.59, 13.85], [-0.01, -2.67, 15.41], [-1.77, -0.89, 15.96], [-1.7, -2.62, 18.17], [3.57, -11.54, 18.07], [-0.0, -9.8, 6.75], [1.76, -8.02, 6.93], [1.76, -9.8, 8.66], [0.0, -8.02, 9.32], [0.0, -9.8, 11.28], [1.76, -8.02, 11.29], [1.76, -9.8, 13.27], [-0.01, -8.02, 13.86], [3.53, -9.8, 15.44], [1.76, -8.05, 15.99], [1.85, -9.78, 18.05], [0.09, -8.06, 18.23], [-0.0, -6.24, 6.75], [1.76, -4.45, 6.93], [1.76, -6.24, 8.66], [0.0, -4.46, 9.32], [0.0, -6.24, 11.28], [1.76, -4.45, 11.29], [1.76, -6.24, 13.27], [-0.01, -4.46, 13.83], [3.52, -6.24, 15.41], [1.74, -4.45, 15.97], [1.77, -6.25, 17.79], [0.07, -4.48, 18.01], [-0.0, -2.67, 6.75], [-8.81, -4.45, 6.93], [1.76, -2.67, 8.66], [0.0, -0.89, 9.32], [0.0, -2.67, 11.28], [-8.81, -4.45, 11.29], [1.76, -2.67, 13.27], [0.0, -0.89, 13.81], [-7.05, -6.24, 15.44], [-8.79, -4.45, 15.95], [1.71, -2.65, 18.0], [0.0, -0.89, 17.75], [-3.53, -13.36, 6.75], [-1.76, -11.58, 6.93], [-1.76, -13.36, 8.66], [-3.52, -11.58, 9.32], [-3.52, -13.36, 11.28], [-1.76, -11.58, 11.29], [-1.76, -13.36, 13.27], [-3.51, -11.57, 13.83], [-7.03, -2.67, 15.47], [-1.75, -11.57, 16.07], [-1.82, -13.41, 18.16], [-3.57, -11.55, 17.99], [3.52, -9.8, 6.75], [5.28, -8.02, 6.93], [5.28, -9.8, 8.66], [3.52, -8.02, 9.32], [3.52, -9.8, 11.28], [5.28, -8.02, 11.29], [5.28, -9.8, 13.27], [3.53, -8.02, 13.82], [-3.51, -13.36, 15.41], [-5.26, -11.58, 15.96], [5.35, -9.81, 18.02], [3.57, -7.94, 18.12], [3.52, -6.24, 6.75], [-5.29, -8.02, 6.93], [-5.28, -9.8, 8.66], [-7.04, -8.02, 9.32], [3.52, -6.24, 11.28], [-5.28, -8.02, 11.29], [-5.28, -9.8, 13.27], [-7.05, -8.01, 13.82], [-3.5, -9.79, 15.44], [-5.28, -7.98, 15.99], [-5.28, -9.78, 17.79], [-7.09, -8.09, 18.1], [-2.96, -4.13, 29.26], [-0.88, -4.46, 26.48], [-2.24, -5.95, 23.62], [-0.9, -4.43, 20.71], [1.44, -12.44, 29.26], [-3.52, -2.08, 26.48], [-4.99, -3.71, 23.57], [-3.57, -2.37, 20.55], [-1.2, -10.07, 29.26], [0.88, -10.4, 26.48], [-0.58, -11.89, 23.59], [0.57, -10.21, 20.62], [-3.84, -7.69, 29.26], [-1.76, -8.02, 26.48], [-3.17, -9.51, 23.55], [-1.78, -8.03, 20.63], [-6.48, -5.32, 29.26], [-4.4, -5.64, 26.48], [-5.77, -7.24, 23.56], [-4.12, -5.88, 20.64], [-2.08, -13.63, 29.26], [-7.04, -3.27, 26.48], [-8.5, -4.75, 23.52], [-7.02, -2.96, 20.54], [-4.72, -11.26, 29.26], [-2.64, -11.58, 26.48], [-4.13, -13.12, 23.54], [-2.69, -11.64, 20.71], [3.2, -5.32, 29.26], [-5.28, -9.21, 26.48], [3.86, -7.23, 23.53], [-5.34, -9.35, 20.56], [0.56, -2.94, 29.26], [-7.93, -6.83, 26.48], [1.3, -4.73, 23.51], [-7.52, -6.51, 20.53], [4.96, -11.26, 29.26], [0.0, -0.89, 26.48], [-1.45, -2.37, 23.56], [0.02, -0.93, 20.51], [2.32, -8.88, 29.26], [4.4, -9.21, 26.48], [2.88, -10.83, 23.6], [3.98, -9.54, 20.54], [-0.32, -6.51, 29.26], [1.76, -6.83, 26.48], [0.38, -8.29, 23.56], [1.74, -6.72, 20.55]], "largest_force_eV_per_A": 0.031}, "run_times": ["structure search with the learned potential PET-MAD and D3 (180 atoms): 320 s on 16 vCPUs (AMD EPYC).", "r²SCAN+rVV10 relaxation of a slab in our DFT code, 6 runs (132 to 180 atoms): 117 to 2,263 s each on 16 vCPUs (AMD EPYC, Intel Xeon).", "r²SCAN+rVV10 single point of a slab in our DFT code, 3 runs (180 atoms): 342 to 539 s each on 60 vCPUs (Intel Xeon).", "r²SCAN+rVV10 single point of a slab in our DFT code, 3 runs (132 atoms): 130 to 201 s each on 16 vCPUs (AMD EPYC, Intel Xeon).", "r²SCAN+rVV10 relaxation of a slab in our DFT code (48 atoms): 122 s on 16 vCPUs (AMD EPYC).", "r²SCAN+rVV10 single point of a slab in our DFT code (48 atoms): 525 s on 16 vCPUs (Intel Xeon)."]}